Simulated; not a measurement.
{"formula": "Pu2OSeBr2", "space_group": "Pmc2_1", "property": "relaxed structure and formation energy", "method": {"name": "r²SCAN+rVV10", "program": "dft", "known_error": "On compounds of Pa to Cm in our tests, with or without rVV10, it missed over 50 measured formation enthalpies by 0.07 to 0.08 eV per atom and 147 volumes by 2.2% on average."}, "notes": ["A learned potential took the relaxation's first steps, and DFT finished it. No distortion of lower symmetry was looked for, except any that an order of spins or orbitals brings, so the crystal may be unstable against one.", "The hull is built from a list of measured and predicted phases of these elements, in the same method. Most of those were relaxed by a learned potential and then loosely by DFT, which in a few left the potential's cell as it was.", "In our tests the cohesive energies of Th to Cm missed by up to 1 eV per atom.", "The density takes Pu's mass number as 244.", "A label such as Pu1 counts that element's sites, in the structure's order.", "Our list of phases has no other structure of this formula, so none was compared.", "A partly filled 5f shell has several states in r²SCAN, and a calculation can end in one that is up to 0.1 eV per atom above the lowest, with another gap and another ranking of the magnetic orders.", "The moments on plutonium are the spins alone, without the orbital moment, which opposes the spin and is usually as large or larger. The real moments on plutonium, and their order, may be quite different, or they may vanish. With five 5f electrons plutonium's real moment is about 1 μB at most, and with six it is zero, so a larger spin here doesn't mean a larger real moment.", "Plutonium has no stable isotope, so this crystal is radioactive.", "r²SCAN+rVV10 can choose the wrong magnetic order, or give one to a crystal that really has none."], "caution": "Some of these results are doubtful; see the notes after them.", "structure": {"cell": {"a": 4.04, "b": 10.531, "c": 7.517}, "sites": [["Pu", "2a", 0, 0.0643, 0], ["Pu", "2b", 0.5, 0.2336, 0.4009], ["O", "2a", 0, 0.1264, 0.3531], ["Se", "2b", 0.5, 0.0698, 0.7073], ["Br", "2a", 0, 0.4018, 0.5553], ["Br", "2b", 0.5, 0.2903, 0.0307]], "relaxed_in": "r²SCAN+rVV10", "before_relaxation": {"source": "a calculated one from the Alexandria database", "space_group": "Pmc2_1", "cell": {"a": 3.974, "b": 11.359, "c": 7.462}, "sites": [["Pu", "2a", 0, 0.0641, 0], ["Pu", "2b", 0.5, 0.2137, 0.3851], ["O", "2a", 0, 0.1198, 0.3252], ["Se", "2b", 0.5, 0.0688, 0.6955], ["Br", "2a", 0, 0.3828, 0.5099], ["Br", "2b", 0.5, 0.2754, 0.0162]]}}, "values": {"formation_energy_eV_per_atom": -2.353, "energy_above_hull_meV_per_atom": 74, "cohesive_energy_eV_per_atom": 5.01, "band_gap_eV": 0.53, "gap_is_direct": true, "least_direct_gap_eV": 0.53, "density_g_per_cm3": 7.72, "volume_Å3_per_atom": 26.65, "magnetic_order": "ferromagnetic", "kind_of_order_is_decided_in_this_method": false, "net_moment_μB_per_formula_unit": 10.0, "dimensions_of_bonding": 2, "is_polar": true, "nearest_neighbours_Å": {"Pu–O": 2.29, "Pu–Br": 2.85, "Pu–Se": 2.88}, "neighbours": {"Pu1": "2 O at 2.29 and 2.73 Å, 4 Se (2 at 2.92 and 2 at 2.99 Å) and 2 Br at 3.13 Å", "Pu2": "2 O at 2.34 Å (119° apart), 3 Br (1 at 2.85 and 2 at 2.93 Å) and 1 Se at 2.88 Å [1 more Se at 3.51 Å]", "O": "4 Pu (1 at 2.29, 2 at 2.34 and 1 at 2.73 Å)", "Se": "5 Pu (1 at 2.88, 2 at 2.92 and 2 at 2.99 Å)", "Br1": "2 Pu at 2.93 Å (87° apart)", "Br2": "3 Pu (1 at 2.85 and 2 at 3.13 Å)"}, "shortest_distances_of_other_pairs_Å": {"Pu–Pu": 3.8}, "lowest_mixture_of_other_formulas": [{"formula": "PuOBr", "space_group": "P4/nmm", "share_of_atoms": 0.5, "formation_energy_eV_per_atom": -2.922, "structure_is_from": "the Materials Project"}, {"formula": "Pu2Se3", "space_group": "Pnma", "share_of_atoms": 0.278, "formation_energy_eV_per_atom": -1.929, "structure_is_from": "the Materials Project"}, {"formula": "PuBr3", "space_group": "C2/m", "share_of_atoms": 0.222, "formation_energy_eV_per_atom": -1.936, "structure_is_from": "the Materials Project"}], "energy_above_that_mixture_meV_per_atom": 74}, "notes_on_the_results": {"notes": ["Through its 2 O, 4 Se and 2 Br, Pu1 shares faces with 4 Pu, edges with 4 Pu, and corners with 6 Pu. Through its 2 O, 1 Se and 3 Br, Pu2 shares edges with 6 Pu, and corners with 2 Pu (Pu–Se–Pu 127°).", "The strongest bonds, judged by their lengths, form layers, and the shortest contact between those is Br–Br at 3.83 Å.", "The formation energy is relative to distorted δ-Pu (not its usual form, antiferromagnetic in r²SCAN+rVV10, unlike the real metal), O₂ molecules, trigonal Se and solid Br₂.", "The magnetic order is undecided, since the lowest states are too close to rank with confidence.", "The band gap is direct, at the zone-boundary point k = (0.5, 0, 0). Both edges of the gap belong to the majority spin. The valence bands are as high at Γ, to within 0.01 eV. The conduction bands are as low at the zone-boundary point k = (0.5, 0.5, 0), to within 0.01 eV. r²SCAN puts the filled 5f levels of plutonium too high and the empty ones too low, so the real gap may be much wider than r²SCAN's, as it was by 1.5 to 2 eV in our tests of three dioxides. Here k is in the reciprocal axes of the conventional cell.", "Its bands and formation energy have no values with spin–orbit coupling, since the further runs for that didn't find the crystal's gap again, even without the coupling. In r²SCAN+rVV10 their gaps are 0.32 eV with it and 0.10 eV without it, on their own k-mesh."]}, "run_times": {"relaxation_and_ground_state": ["The learned potential PET-OMat, first guess at the structure, which DFT may not use (12 atoms): 12 s on 4 vCPUs (AMD EPYC).", "r²SCAN+rVV10 single point (12 atoms, 24 k-points, spin-polarised): 1.8 min on 4 vCPUs (AMD EPYC).", "r²SCAN+rVV10 single point, 27 runs (spin-polarised): from 53 s (12 atoms, 96 k-points, light settings) to 12 min (24 atoms, 54 k-points, light settings) on 16 vCPUs, summing to 67 min.", "r²SCAN+rVV10 relaxation, 9 runs (spin-polarised): from 98 s (12 atoms, 60 k-points, 2 steps) to 1.7 h (12 atoms, 60 k-points, 15 steps) on 16 vCPUs, summing to 4.2 h.", "r²SCAN+rVV10 relaxation (24 atoms, 144 k-points, spin-polarised, 2 steps): 18 min on 32 vCPUs (AMD EPYC).", "r²SCAN+rVV10 relaxation, with its SCF unconverged, 4 runs (spin-polarised): from 3.1 min to 9.6 min (both of those: 12 atoms, 60 k-points) on 16 vCPUs, summing to 27 min.", "r²SCAN+rVV10 single point with band energies, 3 runs (12 atoms, spin-polarised): from 98 s (36 k-points, bands at 19 k-points) to 5.0 min (288 k-points, bands at 103 k-points) on 16 vCPUs (Intel Xeon), summing to 11 min.", "r²SCAN+rVV10+SOC single point with band energies, 2 runs (12 atoms, 36 k-points): 3.3 min (bands at 19 k-points) and 16 min (with a search for the band edges over many further k-points) on 16 vCPUs (Intel Xeon).", "Together these used 110 vCPU-hours."]}}